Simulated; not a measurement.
{"formula": "Ca2MgSi2O7", "space_group": "P-42_1m", "property": "band gap under pressure", "method": {"name": "r²SCAN, from cells of slightly less and more volume with the shape and atoms relaxed, at 0 K", "program": "dft", "known_error": "In our tests of r²SCAN on nine mostly stiff crystals without moments, the gap's dE/d ln V was on average 1.0 eV from the measured one and its dE/dP 7 meV per GPa, though a soft crystal's error per GPa can be many times that."}, "notes": ["The remaining notes are on the crystal's structure and ground state.", "The gap in r²SCAN is typically 20 to 30% too narrow, by our tests."], "structure": {"cell": {"a": 7.821, "c": 4.984}, "sites": [["Ca", "4e", 0.1682, 0.6682, 0.4956], ["Mg", "2a", 0, 0, 0], ["Si", "4e", 0.3591, 0.8591, 0.0689], ["O", "2c", 0, 0.5, 0.8141], ["O", "4e", 0.3582, 0.8582, 0.7477], ["O", "8f", 0.0819, 0.1847, 0.7813]], "relaxed_in": "r²SCAN", "starting_structure": "a calculated one from the Materials Project"}, "values": {"gap_slope_with_pressure_meV_per_GPa": 40.2, "gap_slope_with_log_volume_eV": -3.89, "least_direct_gap_slope_with_log_volume_eV": -3.87, "hydrostatic_bulk_modulus_GPa": 96.8}, "measured": ["The measured bulk modulus is 93.5 GPa, in the unmodulated phase above about 2 GPa, by x-ray diffraction under pressure, on a powder (Merlini et al., American Mineralogist, 2009).", "A bulk modulus that is fitted to volumes under pressure depends on how fast the fit lets it rise with pressure, and can be off by several per cent. At room temperature it also tends to lie below its value at 0 K.", "Measured: bulk modulus 93.5 GPa (powder, synchrotron X-ray diffraction)."], "ground_state": {"method": "r²SCAN", "program": "dft", "energy_above_hull_meV_per_atom": 21, "band_gap_eV": 5.23, "magnetic_order": "none"}, "notes_on_the_results": {"notes": ["With 2% less and more volume (steps of 0.02 in ln V), and the shape and atoms relaxed, the pressure changes by +2.02 and −1.85 GPa, which is a bulk modulus of 96.8 GPa. Each 1% of volume changes a by 0.31% and c by 0.39%.", "The r²SCAN gap changes by +76 meV when squeezed and by −79 meV when stretched, so dE/d ln V is −3.89 eV and dE/dP is 40.2 meV per GPa.", "The least direct gap changes by +75 meV when squeezed and by −80 meV when stretched, so its dE/d ln V is −3.87 eV and its dE/dP is 40.0 meV per GPa."]}, "run_times": {"this_property": ["r²SCAN relaxation in a fixed cell, 5 runs (24 atoms, 128 k-points): from 15 s to 28 s (both of those: 2 steps) on 16 vCPUs (AMD EPYC), summing to 1.7 min.", "r²SCAN single point with band energies, 3 runs (24 atoms, 45 k-points): from 13 s (bands at 30 k-points) to 14 s (bands at 31 k-points) on 16 vCPUs (AMD EPYC), summing to 41 s.", "Together these used 38 vCPU-minutes."]}}